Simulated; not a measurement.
{"formula": "CuGaTe2", "space_group": "I-42d", "property": "the gap in a hybrid made for molecules, with unscreened exchange at long range", "method": {"name": "a long-range corrected hybrid, starting from the crystal as relaxed in r²SCAN+rVV10", "program": "dft", "settings": {"hybrid": "LC-wPBE"}, "run_in": "LC-ωPBE", "as_run": ["The DFT code calculated the crystal as relaxed in r²SCAN+rVV10, with no atom moved, in LC-ωPBE, which has no exact exchange at short range and 100% at long range, on PBE."], "in_general": "CAM-B3LYP (Yanai et al., 2004) and LC-ωPBE (Vydrov and Scuseria, 2006) lack a crystal's screening. Spin–orbit coupling and zero-point motion are left out. Allowing for those, in our tests CAM-B3LYP's gaps were 1 to 3 eV too wide in semiconductors and main-group oxides, and LC-ωPBE's 4 to 5, reaching 5 and 7 with partly filled d shells. CAM-B3LYP was within about 1 eV in alkali halides and alkaline-earth fluorides. The DFT code gives the levels and the moments. Our own scripts find the band edges, taking levels between the k-mesh's points from a like hybrid of shorter range.", "caveats": ["Spin–orbit coupling, which is left out, may narrow this gap. In our tests on 257 tellurides, pooled over methods from PBE and r²SCAN to hybrids and G₀W₀, it took 0.2 eV off the gap in the median, and up to 0.6."]}, "notes": ["The DFT code calculated the crystal as relaxed in r²SCAN+rVV10, with no atom moved, in LC-ωPBE, which has no exact exchange at short range and 100% at long range, on PBE."], "values": {"band_gap_by_LC-ωPBE_in_eV": 5.68}, "structure": {"cell": {"a": 6.002, "c": 11.954}, "sites": [["Cu", "4a", 0, 0, 0], ["Ga", "4b", 0, 0, 0.5], ["Te", "8d", 0.2382, 0.25, 0.125]], "relaxed_in": "r²SCAN+rVV10", "starting_structure": "a calculated one from the Materials Project"}, "notes_on_the_results": {"notes": ["Band gap (LC-ωPBE): 5.68 eV, direct, at Γ. Spin–orbit coupling, which is left out, may narrow this gap. In our tests on 257 tellurides, pooled over methods from PBE and r²SCAN to hybrids and G₀W₀, it took 0.2 eV off the gap in the median, and up to 0.6. r²SCAN+rVV10's own gap is 0.78 eV, and direct."]}, "run_times": {"this_calculation": ["LC-ωPBE single point (8 atoms, 75 k-points): 35 s on 16 vCPUs (AMD EPYC).", "The DFT code, double-range-separated hybrid single point with band energies (8 atoms, 75 k-points, bands at 3 k-points): 52 s on 16 vCPUs (AMD EPYC).", "Together these used 23 vCPU-minutes."]}}